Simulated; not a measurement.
{"formula": "Ni3Te2Se4", "space_group": "C2/m", "property": "magnetic ground state among collinear orders", "method": {"name": "r²SCAN", "program": "dft", "known_error": "On metals of V to Ni other than oxides and halides in our tests, it told rightly whether a magnet has a net moment or is an antiferromagnet in 82 of 96, made strong magnets' net moments 14% too large on average, and gave moments to 13 of 22 that have no magnetic order. Its competing phases and elements may have used any of our builds. Put on one zero, their energies agreed within 0.13 meV per atom in nine of ten, but about one magnetic run in fifty ended in another state."}, "notes": ["The moments are spins alone, and a site's is that within a sphere whose radius is about 0.4 of its atom's shortest bond.", "A label such as Ni1 counts that element's sites, in the structure's order.", "The values with spin–orbit coupling rest on a further run, with no atom moved and the spins started along c. All the others leave it out.", "Plain r²SCAN's moments in the antiferromagnetic metals that we tested were about right where the measured ones are large, but 1 to 2 μB too high where those are about 2 μB or less. Plain r²SCAN also gives moments, small or large, to many metals that have no magnetic order.", "Without a U, r²SCAN can turn an insulating sulfide or selenide with moments into a metal, as r²SCAN did GaV₄S₈ in our tests, though most such metals had no gap in HSE06 either."], "caution": "Some of these results are doubtful; see the notes after them.", "structure": {"cell": {"a": 18.99, "b": 3.717, "c": 4.999, "beta": 89.78}, "sites": [["Ni", "2a", 0, 0, 0], ["Ni", "4i", 0.3468, 0, 0.4716], ["Te", "4i", 0.2117, 0, 0.2526], ["Se", "4i", 0.1185, 0, 0.8097], ["Se", "4i", 0.4609, 0, 0.695]], "relaxed_in": "r²SCAN", "starting_structure": "a calculated one from the Open Quantum Materials Database"}, "values": {"magnetic_order": "antiferromagnetic", "kind_of_order_is_decided_in_this_method": true, "net_moment_μB_per_formula_unit": 0.0, "site_moments_μB": {"Ni1": [1.02, -1.02], "Ni2": [0.53, -0.53], "Se1": [0.04, -0.04], "Se2": [0.04, -0.04]}, "with_spin_orbit": {"sizes_of_spin_moments_μB": {"Ni": {"from": 0.53, "to": 1.0}}}, "without_it_on_the_same_k_points": {"sizes_of_spin_moments_μB": {"Ni": {"from": 0.53, "to": 1.01}}}, "list_of_orders": [{"order": "spins opposed in all of the Ni1–Ni1 pairs at 3.71 Å (1.0 μB on only 1/3 of the Ni)", "energy_meV_per_magnetic_atom": -3.3}, {"order": "the ground state's order (spins opposed in none of the Ni1–Ni1 pairs at 3.71 Å, all of the Ni2–Ni2 pairs at 4.10 Å and none of the Ni1–Ni2 pairs at 4.18 Å)", "energy_meV_per_magnetic_atom": -2.9}, {"order": "spins opposed in half of the Ni1–Ni1 pairs at 3.71 Å, all of the Ni2–Ni2 pairs at 4.10 Å and none of the Ni1–Ni2 pairs at 4.18 Å (0.3 to 1.0 μB on only 2/3 of the Ni)", "energy_meV_per_magnetic_atom": -1.9}, {"order": "parallel spins on Ni1 with Ni2 opposed (0.3 to 0.9 μB on Ni)", "energy_meV_per_magnetic_atom": 0}]}, "ground_state": {"method": "r²SCAN", "program": "dft", "energy_above_hull_meV_per_atom": 24}, "notes_on_the_results": {"notes": ["By their coarse meshes of k-points, the list's energies can be several meV off.", "Spins are parallel out to 3.72 Å, and opposed in all of the Ni2–Ni2 pairs at 4.13 Å and in none of the Ni1–Ni2 pairs at 4.17 Å.", "This is the lowest state found from ten collinear starts. The list's distances and energies, per Ni, are from rougher runs with fewer k-points, on the structure relaxed from parallel spins. With the two compared states relaxed and with the full k-points, this state lies 4.9 meV per Ni below the state whose large Ni spins are parallel. The order that is lowest in the list ends 0.4 meV per Ni above this one. The list leaves out further states, from +1.1 up."]}}